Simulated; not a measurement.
{"property": "formation energy and charge levels of a defect in a 2D semiconductor or insulator", "host": "monolayer WSe₂ (2H)", "formula": "WSe2", "defect": "Ru on a site of W beside an adatom of H", "symbol": "Ru_W–H_ad", "series": ["Atoms on a site of W, beside an adatom of H, in monolayer WSe₂, with what is put in changing", "Monolayers with Ru on the site of a cation beside H as an adatom, with the host changing"], "method": "Plane-wave PAW DFT in our DFT code, on a free-standing monolayer that repeats only in its plane, with no symmetry and no vibrations. r²SCAN+rVV10 made 117 rough relaxations in a cell of 48 sites at one k-point, from different sites, remade bonds, random moves and net spins, and from the lowest neutral shapes among 120 relaxations in the learned potential PET-MAD and in another. r²SCAN+rVV10 relaxed the lowest few at each charge in the main cell of 108 sites at Γ, and HSE06, which has no dispersion here, relaxed the lowest few of those, and each charge's shape at the next. r²SCAN+rVV10 also tried HSE06's lowest. rev-vdW-DF2 relaxed only r²SCAN+rVV10's lowest, or failing that HSE06's. Each of these three functionals has its own lattice, which is held. Forces were brought under 0.025 eV/Å. The charges from −2 to +2 were tried. The screened hybrid is a single point on HSE06's structure. It is r²SCAN with a share of exact exchange that follows the sheet's calculated screening, from 6% at short range to 100% at long range. Spin–orbit coupling is only in the values that name it, which are single points with any moment along the normal. Each listed charge's lowest state in the main cell was tested by our DFT code's search for lower electronic states. A charged cell is corrected to a lone defect by our own form of the dielectric-slab correction (after Komsa and others, Phys. Rev. X 4, 031044), with r²SCAN+rVV10's static polarisabilities and the far atoms' potentials.", "lab_check_and_known_error": "This kind missed its lab check for levels, sites and ionisation energies, and passed it for the type of doping. The levels were measured by tunnelling in Mo and W dichalcogenides on substrates, while these sheets are free, and are themselves uncertain by 0.1 to 0.35 eV. With spin–orbit shifts added, HSE06's one-electron levels missed 21 measured depths by 0.30 eV on average (14% of the gap, against a mark of 10%), mostly by being shallower, and ordered 87% of clearly different pairs rightly. Its charge transition levels missed 12 by 0.29 eV (15%), the screened hybrid's by 0.27 (14%), and both ordered only 55% rightly. HSE06 had the measured type of doping in 24 of 26 cases, and the site, shape or spin in 10 of 14, some of them measured on thicker crystals, and two hosts' ionisation energies missed by 3% on average. Before doubtful measurements were set aside those were 25 of 29, 10 of 15 and, for three hosts, 6%. No formation energy was checked against a measurement. In r²SCAN+rVV10, and mostly in Mo and W dichalcogenides, a cell about twice as large moved formation energies and levels by 0.02 eV on average (under 1% of the mean energy or gap), though a shallow carrier's can move by 0.2. In that functional VASP repeated 49 formation energies to 0.02 eV on average (0.7% of their mean size), and 99 levels to under 0.01 eV (0.3% of the gap). In 59 cases from across this kind, a search with three times the starts found an HSE06 state that was over 0.1 eV lower (4% of a typical gap) at 10 of 195 charges, by up to 0.85 eV, though at none in a Mo or W dichalcogenide.", "definitions": "A defect counts as named while its guests stay near their sites and no other atom leaves its own by most of a bond. Other defects of the same atoms, such as swaps, weren't searched in full. Charge transition levels are thermodynamic, between the lowest shapes and spins found at each charge, and include the weakly screened energy of charging a sheet in vacuum. Of the band gaps, only the screened hybrid's and G₀W₀'s have that energy too, so a level just beyond another method's edge (a negative depth) can be inside a free sheet's gap. The screened hybrid's depths can be a few tenths of an eV too large, as its gap is mostly wider than G₀W₀'s and lacks spin–orbit coupling. A substrate or a dielectric would narrow the gap, and make donors and acceptors shallower. A carrier spreads over the cell if its mean weight on the outer half of the atoms is over 60% of that on all. A charge that is only such a carrier isn't counted, and a method that doesn't hold a charge has no value for its levels. A defect that is positive at mid-gap acts as a donor, and one that is negative as an acceptor, while a neutral one may still be a deep trap. There two charges are given where a level lies within 0.1 eV, and a neutral defect's spread carrier counts as given up. The screening length is 2π times the in-plane polarisability. One-electron levels are Kohn–Sham eigenvalues above that method's valence band, aligned by the far atoms with no charge correction. They're among the ten bands on either side of the last filled one, less those that spread over the cell. Without spin or spin–orbit coupling each holds two electrons. HSE06's solid reservoirs have r²SCAN+rVV10's cells, which are scaled to its own minimum unless they hold layers, chains or molecules. In a limit that is rich in one of the host's elements, the monolayer sets the other's, and no further compound is considered. A method in which the monolayer is unstable against its elements has no such limits. Heights count from the bent sheet, and nearest atoms are in Å from the defect's middle, with z along the normal. Moments are Hirshfeld's. A small v is a vacancy.", "notes": ["HSE06 suits metals poorly, so its formation energies that rest on metallic Ru are less sure, though the levels don't rest on that. In HSE06, r²SCAN+rVV10 and rev-vdW-DF2 that metal has a cohesion of about 5.3, 6.7 and 7.2 eV an atom.", "In HSE06 and r²SCAN+rVV10 neutral Ru_W–H_ad is metastable, since the same atoms are lower as another defect, which is described at the end. No barrier between them was calculated, and no other neutral value is of that form.", "In r²SCAN+rVV10 the level to the charge +2 lies well inside the valence band, and isn't listed.", "In HSE06 the level to the charge -2 lies well inside the conduction band, and isn't listed."], "host_values": {"lattice_constants_Å": {"HSE06": [3.287], "r²SCAN+rVV10": [3.299], "rev-vdW-DF2": [3.304]}, "bonds_in_HSE06_Å": {"W–Se": [2.52]}, "band_gap_eV": {"HSE06": 2.08, "screened hybrid": 2.58, "r²SCAN+rVV10": 1.7, "rev-vdW-DF2": 1.6, "r²SCAN+rVV10 with spin–orbit coupling": 1.41, "G₀W₀ from r²SCAN, on HSE06's structure": 2.35}, "valence_band_from_the_vacuum_eV": {"HSE06": -5.47, "screened hybrid": -5.77, "r²SCAN+rVV10": -5.34, "rev-vdW-DF2": -5.31, "r²SCAN+rVV10 with spin–orbit coupling": -5.09}, "static_screening_length_in_r²SCAN+rVV10_Å": 44.1, "formation_energy_eV_per_formula_unit": {"HSE06": -1.94, "r²SCAN+rVV10": -1.62, "rev-vdW-DF2": -1.48}}, "formation_energy_when_neutral_eV": {"caution": "Some of these results are doubtful; see the notes after them.", "from hcp Ru, H₂ gas and bcc W": {"HSE06": 2.48, "r²SCAN+rVV10": 2.63, "rev-vdW-DF2": 2.64}, "on the two limits": "They are lower bounds, since a guest's own compounds with the host's elements may form first, which can raise them by several eV.", "W-rich, with Ru from hcp Ru and H from H₂ gas": {"HSE06": 2.48, "r²SCAN+rVV10": 2.63, "rev-vdW-DF2": 2.64}, "Se-rich, with Ru from hcp Ru and H from H₂ gas": {"HSE06": 0.53, "r²SCAN+rVV10": 1.0, "rev-vdW-DF2": 1.16}, "notes_on_the_results": {"caution": ["At the charge 0 the same atoms were 0.1 eV lower as another defect, in HSE06, which isn't counted."]}}, "energy_to_part_it_into_its_two_neutral_defects_eV": {"HSE06": 1.38, "r²SCAN+rVV10": 1.35, "rev-vdW-DF2": 1.29}, "charge_with_the_Fermi_level_at_mid_gap": {"HSE06": "0", "screened hybrid": "0", "r²SCAN+rVV10": "0", "rev-vdW-DF2": "0"}, "charges_stable_within_the_gap": {"HSE06": [1, 0, -1], "screened hybrid": [1, 0, -1]}, "charge_transition_levels": [{"transition": "(+1/0)", "caution": "Some of these results are doubtful; see the notes after them.", "from_the_vacuum_eV": {"HSE06": -4.71, "screened hybrid": -4.72, "r²SCAN+rVV10": -4.73, "rev-vdW-DF2": -4.72, "r²SCAN+rVV10 with spin–orbit coupling": -4.72}, "above_the_valence_band_eV": {"HSE06": 0.76, "screened hybrid": 1.05, "r²SCAN+rVV10": 0.62, "rev-vdW-DF2": 0.6, "r²SCAN+rVV10 with spin–orbit coupling": 0.37}, "below_the_conduction_band_eV": {"HSE06": 1.31, "screened hybrid": 1.53, "r²SCAN+rVV10": 1.08, "rev-vdW-DF2": 1.0, "r²SCAN+rVV10 with spin–orbit coupling": 1.05}, "notes_on_the_results": {"caution": ["At the charge +1 the same atoms were 0.4 eV lower as another defect, in r²SCAN+rVV10's rough search, which isn't counted. At the charge 0 the same atoms were 0.1 eV lower as another defect, in HSE06, which isn't counted."]}}, {"transition": "(0/-1)", "caution": "Some of these results are doubtful; see the notes after them.", "from_the_vacuum_eV": {"HSE06": -3.94, "screened hybrid": -3.92, "r²SCAN+rVV10": -3.94, "rev-vdW-DF2": -4.01, "r²SCAN+rVV10 with spin–orbit coupling": -3.94}, "above_the_valence_band_eV": {"HSE06": 1.54, "screened hybrid": 1.85, "r²SCAN+rVV10": 1.4, "rev-vdW-DF2": 1.3, "r²SCAN+rVV10 with spin–orbit coupling": 1.15}, "below_the_conduction_band_eV": {"HSE06": 0.54, "screened hybrid": 0.73, "r²SCAN+rVV10": 0.3, "rev-vdW-DF2": 0.3, "r²SCAN+rVV10 with spin–orbit coupling": 0.26}, "notes_on_the_results": {"caution": ["At the charge 0 the same atoms were 0.1 eV lower as another defect, in HSE06, which isn't counted."]}}], "agreement_of_the_methods": "HSE06, r²SCAN+rVV10 and rev-vdW-DF2 agree on the sign of the formation energy from the elements, and span 0.16 eV, or 6% of the largest. HSE06, screened hybrid, r²SCAN+rVV10 and rev-vdW-DF2 agree on its charge at mid-gap. From the vacuum, the 4 functionals' (+1/0) levels span 0.02 eV, or 1% of HSE06's gap. From the vacuum, the 4 functionals' (0/-1) levels span 0.09 eV, or 4% of HSE06's gap.", "states": [{"charge": 1, "method": "HSE06", "net_spin_μB": 0, "structure": "One Ru lies 0.18 Å along the normal and 0.14 Å sideways from a site of W, with 6 Se at 2.43 (×3), 2.48 (×2) and 3.03 Å and 6 W at 3.17 (×2), 3.30 (×2) and 3.42 (×2) Å. One H lies 1.16 Å beyond the sheet's outer plane of atoms, leaning from its nearest atom, with 1 Se at 1.50 Å. The Ru and the H are 4.52 Å apart.", "Bader_charges_e": ["Ru +0.21", "H -0.10"], "one_electron_levels_in_the_gap_eV": {"HSE06": ["1.52: empty, 39% on W, 37% on Se, 23% on Ru", "1.59: empty, 51% on W, 29% on Se, 20% on Ru", "2.01: empty, 41% on W, 39% on Se, 20% on Ru"], "r²SCAN+rVV10 with spin–orbit coupling": ["0.86 (×2): empty", "0.96 (×2): empty", "1.31 (×2): empty"]}, "charge_correction_eV": 0.75, "nearest_atoms": ["Ru 1.45 0.84 -0.16", "H -1.45 -0.84 2.88", "Se -0.43 -0.25 1.96", "Se -0.29 -0.17 -1.53", "Se 1.33 2.61 1.57", "Se 2.92 -0.15 1.57", "Se 1.31 2.71 -1.71", "Se 3.00 -0.22 -1.71", "Se -1.99 -3.07 1.71", "Se -3.65 -0.18 1.71", "W 2.96 3.63 -0.05", "W 4.62 0.75 -0.05", "W -1.96 0.75 0.10", "W -0.33 -2.07 0.10", "W -0.31 3.62 0.01", "W 2.98 -2.08 0.01", "Se 1.36 -3.03 1.71", "Se -1.95 2.69 1.71", "W -3.61 -2.08 0.05"]}, {"charge": 0, "method": "HSE06", "net_spin_μB": 1, "structure": "One Ru lies 0.19 Å along the normal and 0.33 Å sideways from a site of W, with 6 Se at 2.40, 2.44 (×2), 2.46, 2.53 and 3.10 Å and 5 W at 3.02, 3.11, 3.16, 3.48 and 3.50 Å. One H lies 1.15 Å beyond the sheet's outer plane of atoms, leaning from its nearest atom, with 1 Se at 1.50 Å. The Ru and the H are 4.59 Å apart.", "largest_moments_μB": ["Ru 0.36", "W 0.29", "W 0.14", "Se 0.10"], "Bader_charges_e": ["Ru +0.23", "H -0.12"], "one_electron_levels_in_the_gap_eV": {"HSE06": ["0.66: up, filled, 46% on W, 37% on Se, 17% on Ru", "1.79: up, empty, 52% on W, 30% on Se, 18% on Ru", "1.64: down, empty, 44% on W, 34% on Se, 22% on Ru", "1.87: down, empty, 54% on W, 28% on Se, 18% on Ru"], "r²SCAN+rVV10 with spin–orbit coupling": ["0.51: filled", "0.99: empty", "1.13: empty", "1.21: empty"]}, "nearest_atoms": ["Ru 1.45 0.93 -0.17", "H -1.45 -0.93 2.87", "Se -0.44 -0.37 1.91", "Se -0.28 -0.28 -1.44", "Se 1.26 2.71 -1.78", "Se 2.82 -0.27 1.57", "Se 1.30 2.59 1.60", "Se 2.90 -0.33 -1.68", "Se -2.07 -3.20 1.73", "Se -3.70 -0.29 1.71", "W 2.89 3.58 -0.07", "W 4.53 0.64 -0.04", "W -0.35 3.53 -0.01", "W -0.40 -2.27 0.12", "W -2.01 0.64 0.10", "W 2.89 -2.25 0.02", "Se 1.29 -3.19 1.73", "Se -1.98 2.58 1.69", "W -3.66 -2.19 0.05", "Se 4.55 2.56 -1.70", "Se 4.52 2.57 1.60"]}, {"charge": -1, "method": "HSE06", "net_spin_μB": 0, "structure": "One Ru lies 0.18 Å along the normal and 0.50 Å sideways from a site of W, with 6 Se at 2.39 (×2), 2.46, 2.49, 2.53 and 3.18 Å and 5 W at 2.88, 3.04, 3.06, 3.55 and 3.68 Å. One H lies 1.13 Å beyond the sheet's outer plane of atoms, leaning from its nearest atom, with 1 Se at 1.50 Å. The Ru and the H are 4.67 Å apart.", "Bader_charges_e": ["Ru +0.20", "H -0.13"], "one_electron_levels_in_the_gap_eV": {"HSE06": ["0.80: filled, 49% on W, 35% on Se, 15% on Ru", "1.97: empty, 61% on W, 27% on Se, 12% on Ru"], "r²SCAN+rVV10 with spin–orbit coupling": ["0.65 (×2): filled", "1.30 (×2): empty"]}, "charge_correction_eV": 0.74, "nearest_atoms": ["Ru 1.61 0.75 -0.17", "H -1.61 -0.75 2.86", "Se -0.64 -0.16 1.88", "Se -0.44 -0.04 -1.35", "Se 1.02 2.51 1.54", "Se 2.87 -0.20 1.62", "Se 2.95 -0.31 -1.84", "Se 1.04 2.63 -1.64", "Se -3.92 -0.18 1.75", "Se -2.20 -3.05 1.72", "W 4.49 0.67 -0.09", "W 2.70 3.57 -0.03", "W 2.82 -2.06 -0.03", "W -0.56 -2.05 0.10", "W -2.31 0.84 0.13", "W -0.68 3.63 0.02", "Se 4.39 2.63 -1.70", "Se -2.27 2.74 1.75", "Se 1.16 -2.99 1.68", "Se 4.39 2.60 1.59", "W -3.83 -2.07 0.06"], "next_states_found": [{"higher_by_eV": {"HSE06": 0.21}, "net_spin_μB": 2, "structure": "One Ru lies 0.21 Å along the normal and 0.43 Å sideways from a site of W, with 6 Se at 2.41 (×2), 2.47 (×2), 2.49 and 3.15 Å and 4 W at 2.97 (×2) and 3.37 (×2) Å. One H lies 1.13 Å beyond the sheet's outer plane of atoms, leaning from its nearest atom, with 1 Se at 1.50 Å. The Ru and the H are 4.66 Å apart."}, {"higher_by_eV": {"HSE06": 0.22}, "net_spin_μB": 0, "structure": "One Ru lies 0.20 Å along the normal and 0.48 Å sideways from a site of W, with 6 Se at 2.42 (×2), 2.48 (×2), 2.50 and 3.18 Å and 4 W at 2.93 (×2) and 3.38 (×2) Å. One H lies 1.14 Å beyond the sheet's outer plane of atoms, leaning from its nearest atom, with 1 Se at 1.50 Å. The Ru and the H are 4.67 Å apart. Its moments are opposed (a broken-symmetry state), so this isn't a true gap between multiplets."}]}], "lowest_neutral_shapes_of_the_search": [{"method": "r²SCAN+rVV10, roughly, in the small cell", "above_the_lowest_eV": 0.0, "net_spin_μB": 1, "structure": "One Ru lies 0.19 Å along the normal and 0.32 Å sideways from a site of W, with 6 Se at 2.41, 2.45 (×2), 2.47, 2.53 and 3.09 Å and 5 W at 3.02, 3.11, 3.19 and 3.50 (×2) Å. One H lies 1.14 Å beyond the sheet's outer plane of atoms, leaning from its nearest atom, with 1 Se at 1.51 Å. The Ru and the H are 4.59 Å apart."}, {"method": "r²SCAN+rVV10, roughly, in the small cell", "above_the_lowest_eV": 1.02, "net_spin_μB": 1, "structure": "One Ru lies 0.34 Å sideways from a site of W, with 6 Se at 2.44 (×2), 2.46, 2.50 (×2) and 2.56 Å and 5 W at 3.00, 3.12, 3.20, 3.58 and 3.65 Å. One H lies 1.19 Å beyond the sheet's outer plane of atoms, in line with a site of Se along the normal, with 1 Se at 1.49 Å. Around a taken site of W, Se–Se has closed from 3.33 to 2.85 Å. The Ru and the H are 3.47 Å apart."}, {"method": "r²SCAN+rVV10, roughly, in the small cell", "above_the_lowest_eV": 1.16, "net_spin_μB": 1, "structure": "One Ru lies 0.31 Å sideways from a site of W, with 6 Se at 2.44 (×2), 2.50 (×3) and 2.54 Å and 5 W at 3.01, 3.15, 3.20, 3.51 and 3.60 Å. One H lies 0.13 Å beyond the sheet's outer plane of atoms, in line with a site of W along the normal, with 1 W at 1.72 Å. The Ru and the H are 4.25 Å apart."}, {"method": "r²SCAN+rVV10, roughly, in the small cell", "above_the_lowest_eV": 1.44, "net_spin_μB": 3, "structure": "One Ru lies 0.15 Å sideways from a site of W, with 6 Se at 2.48 (×2), 2.49, 2.52, 2.54 and 2.56 Å and 6 W at 3.20, 3.22, 3.30, 3.43, 3.45 and 3.51 Å. One H lies 1.09 Å beyond the sheet's outer plane of atoms, leaning from its nearest atom, with 1 Se at 1.54 Å. The Ru and the H are 3.18 Å apart."}], "the_same_neutral_atoms_as_another_defect": {"lower_by_eV": {"HSE06": 0.14, "r²SCAN+rVV10": 0.13}, "method": "HSE06", "net_spin_μB": 1, "structure": "One Ru lies 0.34 Å sideways from a site of W, with 6 Se at 2.43 (×2), 2.51 (×2) and 2.54 (×2) Å and 6 W at 3.00, 3.08, 3.24, 3.44, 3.64 and 3.68 Å. One H lies in the sheet's middle plane, bridging two atoms, with 2 W at 1.81 Å. The Ru and the H are 2.46 Å apart."}, "run_times": ["r²SCAN+rVV10 single point in our DFT code (48 atoms): 18 s on 4 vCPUs (AMD EPYC).", "r²SCAN+rVV10 rough relaxations of the search, up to eight in turn, in our DFT code, 20 runs (49 atoms): 59 to 2,614 s each on 4 vCPUs (AMD EPYC 9755).", "relaxations with a learned potential, and not DFT (49 atoms): 4 s on one shared H100.", "relaxations with the learned potential PET-MAD, and not DFT (49 atoms): 175 s on 16 vCPUs (AMD EPYC).", "r²SCAN+rVV10 single point in our DFT code, 6 runs (108 to 109 atoms): 47 to 228 s each on 16 vCPUs (AMD EPYC, AMD EPYC 9755, Intel Xeon 6975P-C).", "r²SCAN+rVV10 relaxation in our DFT code, 10 runs (109 atoms): 149 to 858 s each on 16 vCPUs (AMD EPYC 9755, Intel Xeon 6975P-C).", "HSE06 single point in our DFT code (108 atoms): 17 s on one H200.", "HSE06 relaxation in our DFT code, 14 runs (109 atoms): 17 to 39 s each on one H100.", "r²SCAN+rVV10 search for a lower electronic state in our DFT code, 5 runs (109 atoms): 580 to 1,065 s each on 16 vCPUs (AMD EPYC 9755, Intel Xeon 6975P-C).", "HSE06 search for a lower electronic state in our DFT code, 5 runs (109 atoms): 69 to 93 s each on one H100.", "screened hybrid single point in our DFT code (108 atoms): 36 s on one H200.", "screened hybrid single point with a search for a lower electronic state in our DFT code, 4 runs (109 atoms): 55 to 180 s each on one H100.", "rev-vdW-DF2 single point in our DFT code (108 atoms): 42 s on 16 vCPUs (AMD EPYC).", "rev-vdW-DF2 relaxation with a search for a lower electronic state in our DFT code, 4 runs (109 atoms): 157 to 649 s each on 16 vCPUs (AMD EPYC 9755, Intel Xeon 6975P-C).", "r²SCAN+rVV10 spin–orbit single point in our DFT code (108 atoms): 15 s on one H200.", "r²SCAN+rVV10 spin–orbit single point with a search for a lower electronic state in our DFT code, 4 runs (109 atoms): 24 to 61 s each on one H100."]}